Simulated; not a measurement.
{"defect": "a vacancy of N", "place": "4.5 Å into the amorphous Si₃N₄ from interface 1, Si(111) under Si₃N₄", "stack": "Si₃N₄ on Si(111)", "series": ["the N vacancy in a stack of Si₃N₄ on Si(111), by its depth at interface 1, Si(111) under Si₃N₄"], "model": "The clean cell has 280 atoms and is 11.5 × 13.3 Å in the plane. It repeats 15 Å of Si and 12 Å of amorphous Si₃N₄, with no vacuum. In the plane the Si has r²SCAN's lattice constant (a = 5.444 Å). The film is one small network of about 2.8 g/cm³, which stands in for the glass. 15% of its atoms are H, which its band edges and permittivity leave out. The channel's atoms with one, two and three bonds to N number 11, 0 and 0 at interface 1, and 11, 0 and 0 at interface 2. The cell has one twofold N atom and one fourfold N atom. The cell is one of 48 networks that were annealed by switching bonds under a model of springs, with 25 H atoms on chosen sorts of site. The learned potential PET-MAD relaxed the lowest, and r²SCAN chose among eight for a low energy, a clean gap, a small field in the channel and a usual density. The cell was aged until 47 anneals and pushes with PET-MAD proposed nothing that r²SCAN put 0.01 eV lower. r²SCAN then relaxed its atoms and its period. A real interface has many local structures, and this is only one.", "method": "Plane-wave PAW DFT in our DFT code, with waves that fade out about a cutoff of 510 eV and end at 561, the one k-point (¼, ¼, ¼) and 0.01 eV of Gaussian smearing. The meta-GGA r²SCAN and the screened hybrid HSE06 each relaxed all the atoms, at a fixed lattice. The learned potential PET-MAD, which knows no charge, relaxed 70 starts near this site and proposed 23 forms. Rough neutral single points, and then the relaxed states' orbitals, suggested which charges could be stable with the Fermi level between about -1.5 and 2.7 eV on HSE06's scale below. No charge past ±4 was tried, nor past ±2 in a cell that differs from the clean one only by an O atom or an added H. r²SCAN relaxed the likeliest forms, and some that were built by rule, with the charge +3, +1, 0, −1, −2 or −3. In each charge that it held, it also relaxed any new form among the lowest two that another learned potential found from those forms and 32 or more distortions. That search had two rounds, whose starts and forms are counted together, repeats included. The second had more and other distortions, and handed up to twice as many forms to r²SCAN. HSE06 relaxed the lowest of them and further starts, with the charge +1, 0 or −1. Each charge's lowest state was then solved again, in every functional, with a free spin and a search for lower electronic states. A charge counts only if it stays at the defect. Its periodic images are removed by this study's own solution of Komsa and Pasquarello's model, with a Gaussian charge and a fitted dipole between layers of calculated permittivity, lined up at the far atoms. As a check, HSE06 relaxed each state again in a cell of twice the area, without that search. A layer's band edges are calculated apart, in the same functional on a k-mesh, and lined up by the potential at its inner atoms. They are the bulk material's, and lack a thin layer's confinement, though a monolayer's are those of the lone sheet. A crystal's have r²SCAN's shift from spin–orbit coupling, which nothing else has, and a glass's lie in the tails of its bands. No energy has vibrations or temperature.", "known_errors": "Against 10 measured levels of dangling bonds at Si and SiC under SiO₂, HSE06 was 0.58 eV off on average (28% of the gap). That failed our check, as it did no better between like cases than predicting no change. On Si its +1/0 levels were on average 0.31 eV too low (28%), and its 0/−1 levels 0.13 eV too high (12%). On SiC those of a C adatom over a second-layer C, which may not be the measured centre, were 2.01 eV too high (62%). Against 46 measured levels of main-group defects in bulk crystals, placed in the middle of such stacks' channels, HSE06 gave a value for 43, and was 0.13 eV off on average (7% of the gap). That missed our marks, but beat predicting no change between like cases. Against 24 measured levels of transition metals placed likewise, HSE06 was 0.18 eV off on average (13% of the gap). That passed our check. Against 9 measured levels in insulators, which are less surely assigned, HSE06 gave a value for 7, and was 0.54 eV off on average (8% of the insulator's calculated gap), mostly too low. That missed our marks, but beat predicting no change between like cases. Against 36 measured valence offsets at insulators, HSE06 was 0.73 eV off on average (36% of their size), mostly too low. That missed our marks, but beat predicting no change between like cases. HSE06's isotropic hyperfine couplings were a median of 22% from 9 measured ones. That missed our marks, but beat predicting no change between like cases. This stack's HSE06 barrier for holes from Si into amorphous Si₃N₄, as a mean over its interfaces, is 0.50 eV (26%) under the median of 5 laboratories' measurements. This stack's HSE06 barrier for electrons from the valence edge of Si into amorphous Si₃N₄, as a mean over its interfaces, is 0.13 eV (4%) under one laboratory's measurement. At the nitride's K centre (a dangling bond on Si with three N behind it), HSE06 had the neutral's spin on that Si, as measured, at 6 of 6 sites, and the measured negative U at 2 of 6 sites (with no value at 1). The mean of its two levels was 1.22 eV too low (27% of the gap). This is no independent check. A 4×4 k-mesh moved r²SCAN's formation energies of seven defects by up to 0.03 eV (about 1%) in a stack on Si that is 12 Å wide, and a Si vacancy's by 0.18 eV (about 5%) in one of 11 Å. The search for forms had one round unless the method says two, and it can miss a lower one, above all in a glass. After one round, a harder search put some charge over 0.1 eV lower in r²SCAN in 18 of 70 random defects, by 0.55 eV on average (19% of those formation energies) and up to 1.3. After two, a third round did so in 8 of 50 others, by 0.47 eV on average (23% of those formation energies) and up to 1.0. A state with fewer than two unpaired electrons had our DFT code's light search for lower electronic states, and its standard one lowered none of 180 such states. In 139 defects, VASP's r²SCAN levels on the same structures differed by 0.02 eV on average (0.8% of the first layer's HSE06 gap).", "notes": ["The defect may have further levels in its own layer's wider gap, since a charge whose orbital lies in the bands of Si can't be kept on it here.", "At a level outside the gap of Si, one of the two charges would in time give its carrier to those bands. It stays at the defect here, since this thin cell's gap is wider or its own atoms hold it."], "conventions": "Edges, levels and orbitals count from each functional's own valence edge of Si, where that layer comes nearest to the defect. A formation energy has the Fermi level there, and exchanges atoms with N₂ molecules. Atoms keep their numbers in the clean stack. The near atoms' places count from the defect's centre, with z across the layers. Each is at its periodic image nearest that, so a bond may cross the cell's edge. An IAO charge is an atom's charge in our DFT code's intrinsic atomic orbitals. A distortion includes any shift of whole layers against each other, which so small a cell can exaggerate.", "the_site_in_the_clean_stack_in_HSE06": {"atoms": [{"atom": "N243", "bonds_angstrom": ["Si 1.694", "Si 1.706", "Si 1.714"], "bond_angles_degrees": [91.3, 122.4, 127.6], "iao_charge": -1.12}], "distances_between_its_neighbours_angstrom": [2.43, 3.0, 3.06]}, "band_edges_eV": {"HSE06": {"Si": {"valence": 0.0, "conduction": 1.13}, "amorphous Si₃N₄": {"valence": -1.47, "conduction": 2.98}}, "HISS": {"Si": {"valence": 0.0, "conduction": 1.41}, "amorphous Si₃N₄": {"valence": -1.75, "conduction": 3.52}}, "TASK": {"Si": {"valence": 0.0, "conduction": 1.0}, "amorphous Si₃N₄": {"valence": -1.36, "conduction": 3.15}}, "r²SCAN": {"Si": {"valence": 0.0, "conduction": 0.76}, "amorphous Si₃N₄": {"valence": -1.13, "conduction": 2.42}}, "G₀W₀ from HSE06, in the bulk crystal, on HSE06's scale, with no like correction to the defect's levels": {"known_error": "G₀W₀'s edges aren't shown to be better than the hybrids'. It has no vertex terms or vibrations, its gap of Si is 1.41 eV, or 26% over the 1.12 measured at room temperature, and a start from r²SCAN made seven crystals' gaps 6 to 15% narrower.", "Si": {"valence": -0.55, "conduction": 0.86}}}, "lowest held charges as the Fermi level rises through the gap of Si": {"HSE06": ["+1", "−1"], "HISS": ["+1", "−1"], "TASK": ["−1"], "r²SCAN": ["−1"]}, "charge_transition_levels": [{"charges": "+1/0", "eV": {"HSE06": 0.49, "HISS": 0.63, "TASK": 0.35, "r²SCAN": 0.24}, "against Si": {"in the gap": ["HSE06", "HISS", "TASK", "r²SCAN"]}, "in_HSE06": {"both_charges_can_be_the_lowest": false, "mass_weighted_distortion_angstrom_root_u": 2.6, "from the edges of Si, eV": {"over_valence": 0.49, "under_conduction": 0.64}, "from the edges of amorphous Si₃N₄, eV": {"over_valence": 1.95, "under_conduction": 2.49}, "eV in a cell of twice the area": 0.5}}, {"charges": "+1/−1", "eV": {"HSE06": 0.03, "HISS": 0.13, "TASK": -0.2, "r²SCAN": -0.22}, "against Si": {"in the gap": ["HSE06", "HISS"], "under the valence edge": ["TASK", "r²SCAN"]}, "in_HSE06": {"both_charges_can_be_the_lowest": true, "mass_weighted_distortion_angstrom_root_u": 8.6, "note": "The two charges differ in their bonds, so the distortion and any relaxation energy include that rebonding, which may have a barrier.", "from the edges of Si, eV": {"over_valence": 0.03, "under_conduction": 1.1}, "from the edges of amorphous Si₃N₄, eV": {"over_valence": 1.5, "under_conduction": 2.95}, "eV in a cell of twice the area": -0.02}}, {"charges": "0/−1", "eV": {"HSE06": -0.43, "HISS": -0.37, "TASK": -0.75, "r²SCAN": -0.68}, "against Si": {"under the valence edge": ["HSE06", "HISS", "TASK", "r²SCAN"]}, "in_HSE06": {"both_charges_can_be_the_lowest": false, "mass_weighted_distortion_angstrom_root_u": 9.5, "note": "The two charges differ in their bonds, so the distortion and any relaxation energy include that rebonding, which may have a barrier.", "from the edges of Si, eV": {"over_valence": -0.43, "under_conduction": 1.55}, "from the edges of amorphous Si₃N₄, eV": {"over_valence": 1.04, "under_conduction": 3.4}, "eV in a cell of twice the area": -0.54}}], "U = E(q+1) + E(q−1) − 2E(q), in eV, by q": {"0": {"HSE06": -0.91, "HISS": -1.0, "TASK": -1.1, "r²SCAN": -0.92}}, "charge_states": [{"charge": "+1", "formation_energy_eV": {"HSE06": 4.24, "HISS": 4.58, "r²SCAN": 4.58}, "in_HSE06": {"net_spin_moment_mu_B": 0, "atoms": [{"atom": "Si207", "bonds_angstrom": {"N279": 1.67, "N275": 1.68, "N133": 1.873}, "bond_angles_degrees": [102.4, 111.4, 113.2], "iao_charge": 1.15, "iao_charge_in_the_clean_stack": 1.47}, {"atom": "Si204", "bonds_angstrom": {"N258": 1.62, "N245": 1.7, "N133": 1.84}, "bond_angles_degrees": [109.4, 111.8, 116.8], "iao_charge": 1.26, "iao_charge_in_the_clean_stack": 1.52}, {"atom": "Si217", "bonds_angstrom": {"N247": 1.678, "N139": 1.681, "N242": 1.723}, "bond_angles_degrees": [106.0, 107.5, 115.3], "iao_charge": 1.27, "iao_charge_in_the_clean_stack": 1.5}], "distances_across_the_defect_angstrom": {"Si207–Si204": 2.39, "Si207–Si217": 2.86, "Si204–Si217": 2.88}, "largest_move_of_a_host_atom_angstrom": {"within 5 Å": 0.28, "beyond": 0.07}, "localised_orbitals": [{"eV": 1.3, "spin": "both", "filling": 0.0, "share_on_the_near_atoms": 0.8, "largest_shares": {"Si204": 0.21, "Si207": 0.21, "Si217": 0.09, "N245": 0.05}}], "included_correction_for_periodic_images_eV": 0.12, "near_atoms_angstrom": {"Si207": [1.09, 1.14, 0.34], "Si217": [-1.61, 0.28, -0.01], "Si204": [0.65, -1.06, 1.17], "N133": [2.23, -0.31, 0.58], "N247": [-2.31, -1.0, 0.83], "H124": [1.94, -0.22, -1.85], "N242": [-1.92, 1.69, 0.93], "N139": [-2.27, 0.29, -1.56], "N279": [1.03, 1.81, 1.87], "N258": [0.45, -2.64, 0.89], "N275": [1.67, 2.21, -0.82], "N245": [0.37, -0.73, 2.81], "N259": [-0.9, 2.43, -1.66], "H134": [2.83, -0.17, 1.41], "H140": [-2.66, -0.63, -1.8], "H154": [0.13, 0.38, -3.25], "Si123": [3.08, -0.65, -1.03]}}, "change of HSE06's formation energy in a cell of twice the area, eV": -0.01, "higher_forms_without_the_electronic_search": {"r²SCAN": [{"eV_higher": 0.04, "net_spin_moment_mu_B": 0, "new_bonds_angstrom": {"Si204–Si217": 2.5, "Si207–N242": 1.74, "Si207–N265": 1.84}, "broken_bonds_angstrom": {"N133–Si207": 3.46, "Si176–N242": 3.22}}, {"eV_higher": 0.17, "net_spin_moment_mu_B": 0, "new_bonds_angstrom": {"Si204–N247": 1.87}, "broken_bonds_angstrom": {"N133–Si204": 2.88}}, {"eV_higher": 0.44, "net_spin_moment_mu_B": 0, "new_bonds_angstrom": {"Si204–Si217": 2.42, "Si207–N234": 1.98}}]}}, {"charge": "0", "formation_energy_eV": {"HSE06": 4.72, "HISS": 5.2, "r²SCAN": 4.82}, "in_HSE06": {"net_spin_moment_mu_B": 1, "atoms": [{"atom": "Si207", "bonds_angstrom": {"N275": 1.699, "N279": 1.715, "N133": 1.889, "Si217": 2.546}, "bond_angles_degrees": [96.1, 103.3, 105.4, 108.5, 111.6, 127.4], "iao_charge": 1.03, "iao_charge_in_the_clean_stack": 1.47}, {"atom": "Si204", "bonds_angstrom": {"N258": 1.632, "N245": 1.723, "N133": 1.883, "Si217": 2.565}, "bond_angles_degrees": [104.9, 106.9, 107.6, 110.1, 112.7, 114.4], "iao_charge": 1.14, "iao_charge_in_the_clean_stack": 1.52}, {"atom": "Si217", "bonds_angstrom": {"N139": 1.719, "N247": 1.72, "N242": 1.765, "Si207": 2.546, "Si204": 2.565}, "iao_charge": 1.13, "iao_charge_in_the_clean_stack": 1.5}], "distances_across_the_defect_angstrom": {"Si207–Si204": 2.49, "Si207–Si217": 2.55, "Si204–Si217": 2.57}, "new_bonds_angstrom": {"Si204–Si217": 2.57, "Si207–Si217": 2.55}, "largest_move_of_a_host_atom_angstrom": {"within 5 Å": 0.35, "beyond": 0.08}, "hirshfeld_spins": {"Si207": 0.27, "Si204": 0.2, "Si217": 0.13, "N275": 0.05}, "hyperfine_couplings_MHz": [{"atom": "Si207", "isotope": "Si-29", "isotropic": -588.8, "principal_values": [-650.6, -560.1, -555.5]}, {"atom": "Si204", "isotope": "Si-29", "isotropic": -529.7, "principal_values": [-584.8, -502.9, -501.5]}, {"atom": "Si217", "isotope": "Si-29", "isotropic": 57.5, "principal_values": [45.7, 60.3, 66.5]}, {"atom": "N247", "isotope": "N-14", "isotropic": 24.5, "principal_values": [22.0, 22.2, 29.1]}], "localised_orbitals": [{"eV": -0.13, "spin": "up", "filling": 1.0, "share_on_the_near_atoms": 0.85, "largest_shares": {"Si207": 0.23, "Si204": 0.18, "Si217": 0.11, "N259": 0.06}}], "included_correction_for_periodic_images_eV": 0.0, "near_atoms_angstrom": {"Si217": [-1.41, 0.24, 0.04], "Si207": [0.94, 1.2, 0.22], "Si204": [0.5, -1.06, 1.17], "N133": [2.08, -0.28, 0.49], "N139": [-2.13, 0.29, -1.52], "N247": [-2.35, -0.99, 0.8], "N242": [-1.92, 1.68, 0.93], "N279": [1.01, 1.78, 1.83], "H124": [1.93, -0.21, -1.96], "N258": [0.44, -2.67, 0.94], "N275": [1.7, 2.27, -0.86], "H134": [2.66, -0.1, 1.31], "N245": [0.38, -0.76, 2.86], "H140": [-2.58, -0.6, -1.74], "N259": [-0.9, 2.54, -1.74], "Si123": [3.0, -0.61, -1.05], "H154": [0.12, 0.33, -3.25]}}, "change of HSE06's formation energy in a cell of twice the area, eV": 0.0, "higher_forms_without_the_electronic_search": {"HSE06": [{"eV_higher": 0.18, "net_spin_moment_mu_B": 1, "new_bonds_angstrom": {"Si204–N247": 1.89, "Si207–Si217": 2.52}, "broken_bonds_angstrom": {"N133–Si204": 2.84}}], "r²SCAN": [{"eV_higher": 0.16, "net_spin_moment_mu_B": 1, "new_bonds_angstrom": {"Si204–N247": 1.89, "Si207–Si217": 2.54}, "broken_bonds_angstrom": {"N133–Si204": 2.84}}]}}, {"charge": "−1", "formation_energy_eV": {"HSE06": 4.3, "HISS": 4.83, "r²SCAN": 4.14}, "in_HSE06": {"net_spin_moment_mu_B": 0, "atoms": [{"atom": "Si207", "bonds_angstrom": {"N279": 1.713, "N133": 1.751, "N275": 1.769, "Si204": 2.374}, "bond_angles_degrees": [85.6, 97.1, 102.9, 108.9, 111.5, 148.5], "iao_charge": 1.11, "iao_charge_in_the_clean_stack": 1.47}, {"atom": "Si204", "bonds_angstrom": {"N258": 1.679, "N247": 1.7, "N245": 1.798, "Si207": 2.374}, "bond_angles_degrees": [93.7, 98.9, 102.8, 111.8, 121.8, 124.5], "iao_charge": 1.13, "iao_charge_in_the_clean_stack": 1.52}, {"atom": "Si217", "bonds_angstrom": {"N139": 1.692, "N247": 1.737, "N242": 1.754, "Si214": 2.185}, "bond_angles_degrees": [88.7, 94.4, 113.7, 114.5, 117.8, 123.8], "iao_charge": 1.12, "iao_charge_in_the_clean_stack": 1.5}, {"atom": "N133", "bonds_angstrom": {"H134": 1.01, "Si123": 1.68, "Si207": 1.751}, "bond_angles_degrees": [111.9, 118.5, 128.4], "iao_charge": -1.04, "iao_charge_in_the_clean_stack": -0.91}, {"atom": "Si214", "bonds_angstrom": {"N252": 1.708, "N244": 1.746, "N246": 1.764, "Si217": 2.185}, "bond_angles_degrees": [100.1, 102.3, 105.9, 106.8, 110.9, 127.5], "iao_charge": 1.05, "iao_charge_in_the_clean_stack": 1.47}, {"atom": "N247", "bonds_angstrom": {"Si204": 1.7, "Si217": 1.737, "Si170": 1.744}, "bond_angles_degrees": [106.0, 116.9, 136.9], "iao_charge": -1.13, "iao_charge_in_the_clean_stack": -1.15}], "distances_across_the_defect_angstrom": {"Si207–Si204": 2.37, "Si204–Si217": 2.93, "Si207–Si217": 3.79}, "new_bonds_angstrom": {"Si204–N247": 1.7, "Si214–Si217": 2.18}, "broken_bonds_angstrom": {"N133–Si204": 2.84, "Si214–N247": 2.76}, "largest_move_of_a_host_atom_angstrom": {"within 5 Å": 0.84, "beyond": 0.37}, "included_correction_for_periodic_images_eV": 0.11, "near_atoms_angstrom": {"Si204": [-0.01, -1.08, 1.05], "Si207": [1.26, 0.83, 0.43], "N247": [-1.64, -1.24, 0.61], "Si217": [-2.45, 0.18, 0.03], "N133": [2.65, -0.23, 0.57], "N279": [1.01, 1.72, 1.87], "N275": [1.61, 2.08, -0.76], "N242": [-2.02, 1.66, 0.87], "H124": [2.08, -0.35, -1.8], "N258": [0.55, -2.66, 0.99], "N245": [0.18, -0.78, 2.81], "N139": [-2.59, 0.37, -1.65], "N259": [-0.96, 2.45, -1.71], "H154": [0.0, 0.26, -3.15], "Si123": [3.23, -0.7, -0.94], "H134": [3.1, -0.32, 1.47], "H140": [-2.96, -0.5, -2.03], "Si170": [-2.79, -2.55, 0.44], "Si214": [-4.13, -0.28, 1.35], "N246": [-3.42, 0.13, 2.91], "N244": [-4.38, -2.01, 1.21], "N252": [-5.28, 0.95, 1.13]}}, "change of HSE06's formation energy in a cell of twice the area, eV": -0.11, "higher_forms_without_the_electronic_search": {"r²SCAN": [{"eV_higher": 0.28, "net_spin_moment_mu_B": 0, "new_bonds_angstrom": {"Si207–Si217": 2.36}, "broken_bonds_angstrom": {"N133–Si207": 3.06}}, {"eV_higher": 1.59, "net_spin_moment_mu_B": 0, "new_bonds_angstrom": {"Si204–Si217": 2.41, "Si207–Si217": 2.38}}]}}], "to_add_to_HSE06's_formation_energies_eV": {"with N from amorphous Si₃N₄ that is in equilibrium with the element Si": -1.57}, "charges_tried_and_not_held": {"r²SCAN": {"+3": "a hole lay in the stack's own filled states, wholly or in part", "−2": "an electron lay in the stack's own empty states, wholly or in part", "−3": "an electron lay in the stack's own empty states, wholly or in part"}}, "agreement_of_the_functionals": {"formation_energies_of_one_sign": "3 of 3"}, "run_times": ["r²SCAN relaxation in our DFT code, 26 runs (279 to 280 atoms): 68 to 998 s each on 16 vCPUs (AMD EPYC, Intel Xeon).", "search of the defect's forms with the learned potential PET-MAD, 2 runs (279 atoms): 539 to 926 s each on 16 vCPUs (AMD EPYC).", "r²SCAN single point with a search for lower states in our DFT code, 4 runs (279 to 280 atoms): 126 to 582 s each on 16 vCPUs (AMD EPYC, Intel Xeon).", "r²SCAN rough single points on the proposed forms in our DFT code, 6 runs (279 atoms): 96 to 357 s each on 16 vCPUs (AMD EPYC, Intel Xeon).", "relaxations with a learned potential, and not DFT, 6 runs (279 atoms): 10 to 27 s each on one shared H100.", "HSE06 relaxation in our DFT code, 6 runs (279 to 280 atoms): 313 to 2,281 s each on 16 vCPUs (AMD EPYC, Intel Xeon).", "HSE06 single point with a search for lower states in our DFT code (280 atoms): 31 s on one H200.", "HSE06 single point with a search for lower states in our DFT code, 4 runs (279 atoms): 590 to 1,564 s each on 32 vCPUs (AMD EPYC, Intel Xeon).", "HISS single point with a search for lower states in our DFT code, 3 runs (279 atoms): 574 to 1,520 s each on 32 vCPUs (AMD EPYC, Intel Xeon).", "HISS single point with a search for lower states in our DFT code (280 atoms): 64 s on one H200.", "TASK single point with a search for lower states in our DFT code, 4 runs (279 to 280 atoms): 109 to 338 s each on 16 vCPUs (AMD EPYC, Intel Xeon).", "HSE06 relaxation in our DFT code (560 atoms): 37 s on one H200.", "HSE06 relaxation in our DFT code, 3 runs (559 atoms): 35 to 66 s each on one H100."]}